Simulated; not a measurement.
{"film": "amorphous Ga₂O₃", "defect": "one added H", "series": "Added H atoms in amorphous Ga₂O₃, from site to site", "method": "Plane-wave PAW DFT in our DFT code, at the one k-point (¼, ¼, ¼) and at the film's own fixed lattice. r²SCAN found the structures, with the middle of a smooth cutoff at 330 eV in the searches and then at 540 eV. HSE06, DD-PBE0 and HISS are single points at those structures, at 510 eV. DD-PBE0 has 1/ε∞ = 0.307 of exact exchange, by the film's calculated ε∞, and HISS is a double range-separated hybrid. An even number of electrons was relaxed without spin, and then tested for a lower magnetic state in r²SCAN, but in the hybrids only at saddles with a narrow gap. \"HSE06, relaxed\" is no single point, but has each structure converged again in HSE06. At each charge DFT relaxed starting structures about the site, and for a full shell that stayed there a learned potential proposed more. The lowest form at the site was taken, which needn't be the lowest in the cell. Where hops were searched, it then settled, step by step, into any lower minimum that it reaches with its electrons kept, either over less than 0.2 eV or, if that minimum is no hop away, by a way no higher than its lowest hop. Values are for the settled form unless they say otherwise. H was searched throughout one sphere, of radius 3.5 Å about an O, so its forms lie at different places. At +1 it's a hydroxyl. At −1 it was searched as H⁻ on metal, and separately as a hydroxyl beside two electrons that metals trap within 4.2 Å of the H, and a level takes the lower of those in each method unless it says otherwise. That second search mostly began by drawing two metals together as the O between them made way. It had no learned potential, hops or settling, so how fast its form arises is unknown, and charge 0 wasn't started from it. A formation energy has the Fermi level at the conduction edge, counts O from ½O₂ and H from ½H₂ at rest, and has Kumagai and Oba's correction for a charge's images. A level (q/q′) is the Fermi level at which those charges tie. Levels are counted from the same method's conduction edge in the perfect cell, with its atoms at rest, so a negative one is in the gap and a positive one in the band. That edge is at Γ, from a 2×2×2 mesh. Electrons that spread over more than a quarter of the atoms are the band's, and give no value. Atoms' shares and charges, lengths and harmonic wavenumbers are r²SCAN's. A free energy adds the ideal gas and three modes for each atom that comes or goes, and no other change in the film's vibrations or edges. To see whether the glass itself had relaxed, each full shell's form was undone, with any missing O put back in the best of up to 25 holes. A form one hop away wasn't, and may include such a gain. It's the end of one of the lowest few hops, and others may end lower. In, Ga and Zn count as bonded to O within 2.65, 2.35 and 2.5 Å, and to H within 2.45, 2.2 and 2.25. A bond to O is broken or made if it passes that by 0.15 Å on both sides. Coordinates are in Å from the O, the vacant site, the H or the middle of two H.", "film's_making": "The film is modelled by 8 cubic, periodic and stoichiometric cells of 180 atoms, with no surface and no hydrogen of their own. A learned potential cooled each from a melt, at 10 K/ps from 1,900 to 700 K, at no pressure. r²SCAN relaxed the cells to zero pressure, though a cube keeps a shear stress of about 1 GPa, and aged them: it put a vacancy (neutral, and +2) or a proton at each O, or a hydride beside each metal atom, relaxed, undid that and relaxed again, and kept any form that was over 0.04 eV lower with no O–O or metal–metal bond. A wider search can still find lower ones. A sputtered or ALD film isn't made so, and its structure may differ.", "known_errors": "At 34 sites r²SCAN's search was repeated with twice the effort and another seed. Of their 60 forms, 49 kept their energy within 0.05 eV. Seven came out lower, by up to 0.4 eV (about 30% of r²SCAN's gap), and four higher, by up to 0.75. Forms in five compositions were relaxed again in cells eight times as large, in r²SCAN at the lower cutoff and with no new search. Some bare vacancies then gave their electrons to the band, and fell by 0.4 to 1.5 eV (30% of r²SCAN's gap or more), so the small cell can hold forms that a film wouldn't. They were all three neutral ones whose filled level lay within 0.3 eV of the conduction edge, three of 13 from there to 0.7, and seven of nine at +1 within 0.6, but none of 13 deeper forms. With electrons kept at the defect, 39 levels moved by 0.05 eV (root mean square; 4% of that gap), and 81 formation energies by 0.06, but 20 others, in which more than five atoms move over 0.5 Å, by 0.18 (15%). At the same structures, 16 r²SCAN levels differed in VASP by 0.04 eV, and 40 formation energies by 0.07 (root mean squares; 3 and 5% of the gap). From each method's conduction edge, 29 levels lay on average 0.57 eV higher in r²SCAN than in the RPA with G₀W₀'s edge, and 0.40 higher in HSE06 (19 and 14% of G₀W₀'s gap). DD-PBE0's and HISS's differed from the RPA's by 2 and 5% of it (root mean squares), though their gaps are 17% wider. Those tests were made before the hydroxyl was searched at −1. With about twice the starts its energy stayed within 0.05 eV at 17 of 24 sites, fell at six, by up to 0.3 eV (about 25% of r²SCAN's gap), and rose at one, by 0.4. A site then also starts from the whole cell's other minima, which lowered about one in eight, by a median of 0.3 eV and up to 1.2. Others may be missed by as much. In cells eight times as large, 20 forms with two electrons trapped beside one H were relaxed again too. Five of the nine whose filled level lay over r²SCAN's conduction edge or within 0.3 eV of it gave them to the band, but none of 11 deeper ones. With their electrons kept, their levels moved by 0.05 eV (root mean square; 3% of r²SCAN's gap). With the hydroxyl, 13 r²SCAN levels differed in VASP by 0.02 eV (2% of the gap), and 11 lay on average 0.57 eV over the RPA's, HSE06's 0.36 over, DD-PBE0's 0.04 under and HISS's 0.06 over (19, 12, 1 and 2% of G₀W₀'s gap). The correction for images puts its whole charge at the H, which by a model of two point charges lowers its level by about 0.02 eV.", "lab_check": "We found no measured thermodynamic level or formation energy of this defect in an amorphous film, so those and their trends with composition are unchecked. r²SCAN and HSE06 make H a shallow donor in crystalline ZnO, In₂O₃ and β-Ga₂O₃, as H or muonium is observed to be, while DD-PBE0 and HISS put its (+1/−1) level 0.3 eV under β-Ga₂O₃'s conduction edge. In dense amorphous InGaZnO₄ each method makes the lowest H⁺ stabler than the lowest H⁻ up to the conduction edge, in all eight cells, and in HSE06 no neutral atom was stable at any of 58 sites, as measured carriers and muons imply. A hydroxyl beside two trapped electrons, which was searched after that check, is stabler than the cell's lowest H⁺ at the edge in one of them in DD-PBE0 and HISS, and in none in r²SCAN or HSE06. With no bar set, H⁻'s filled level there (at the 50 or so sites where it stood out from the valence band) was on average 27% shallower in HSE06 than a measured state that grows with H but may be OH's, and 3 to 6% deeper in HISS and DD-PBE0. Five of hydrogen's harmonic wavenumbers in crystalline ZnO and In₂O₃ were 5.3% from measured ones in r²SCAN (root mean square, with the stretches' anharmonicity taken out), which just misses our bar of 5%. HSE06's gap of amorphous InGaZnO₄ is 21% under measured ones, and DD-PBE0's and HISS's are 8 to 9% over.", "cell": {"atoms": "Ga72 O108", "side_Å": 12.87, "film's_density_g/cm³": 5.26}, "site": "cell 5, site 116, an O that was chosen at random, apart from its cell's others", "cell's_gap_eV": {"r²SCAN": 2.28, "HSE06": 3.43, "DD-PBE0": 4.73, "HISS": 4.48, "HSE06, relaxed": 3.5}, "calculated_static_permittivity_in_the_correction": 11.1, "charges": [{"charge": "+1", "starting_structures": "59, of which 12 went to another place or bonding", "hydrogen_is": "a hydroxyl", "hydrogen": [{"nearest_O_Å": 1.009, "next_O_Å": 1.62, "between_those_O_Å": 2.61, "nearest_O's_metals": "Ga at 1.86 Å (4 O), Ga at 1.95 Å (5 O)", "Bader_charge_e": 0.63}], "from_the_chosen_site_Å": 2.7, "film's_change": {"furthest_move": "O by 0.27 Å"}, "atoms_within_3.5_Å_xyz": "H 0.00 0.00 0.00; O -0.31 0.92 0.29; O 0.48 -1.55 -0.04; Ga 1.06 1.78 1.21; Ga -1.84 0.59 1.46; O 1.85 0.00 1.78; Ga 0.68 -1.61 1.96; Ga 1.20 -1.55 -1.81; O -0.98 -0.92 2.40; O 0.27 -0.31 -2.89; O 2.66 -0.42 -1.22; O -3.19 -0.51 0.65; Ga 3.30 -0.49 0.49; Ga -2.78 -2.11 -0.11", "H's_wavenumbers_cm⁻¹": [2877, 1238, 1027], "formation_energy_eV": {"r²SCAN": -0.43, "HSE06": -0.21, "DD-PBE0": 0.3, "HISS": 0.14, "HSE06, relaxed": -0.17}, "of_which_the_images'_correction_in_r²SCAN_eV": 0.14, "to_add_for_a_free_energy_eV": {"for its H, against 0.05 bar of H₂": {"100 °C": 0.44}}}, {"charge": "0", "searched_without": "any start from the hydroxyl beside trapped electrons, which with one electron may be a form too, and the lowest", "starting_structures": "2, of which 1 gave electrons to the conduction band", "hydrogen_is": "a hydroxyl", "hydrogen": [{"nearest_O_Å": 0.996, "next_O_Å": 2.7, "between_those_O_Å": 3.66, "nearest_O's_metals": "Ga at 1.91 Å (5 O), Ga at 2.02 Å (6 O), Ga at 2.33 Å (5 O)", "Bader_charge_e": 0.48}], "trapped_electrons": {"of_the_highest_filled_level": "Ga with 4 O has 22% (and gains 0.44 e)"}, "from_the_chosen_site_Å": 3.88, "film's_change": {"furthest_move": "O by 0.80 Å", "move_over_0.5_Å": "1 O", "bonds_broken": "1 Ga–O", "bonds_made": "1 Ga–O"}, "trapped_electrons'_Kohn–Sham_level_eV": {"r²SCAN": -0.12, "HSE06": -0.57, "DD-PBE0": -1.64, "HISS": -1.1, "HSE06, relaxed": -0.77}, "formation_energy_eV": {"r²SCAN": 1.42, "HSE06": 1.46, "DD-PBE0": 1.44, "HISS": 1.44, "HSE06, relaxed": 1.45}}, {"charge": "−1", "searched_as": "H⁻ on metal", "starting_structures": "45, of which 8 went to another place or bonding and 4 gave electrons to the conduction band", "hydrogen_is": "H on metal", "hydrogen": [{"nearest_O_Å": 2.349, "its_metals": "Ga at 1.54 Å (3 O), Ga at 2.15 Å (5 O)", "Bader_charge_e": -0.43}], "from_the_chosen_site_Å": 2.17, "film's_change": {"furthest_move": "O by 0.90 Å", "move_over_0.5_Å": "2 O and 1 Ga", "bonds_broken": "2 Ga–O", "bonds_made": "3 Ga–O"}, "atoms_within_3.5_Å_xyz": "H 0.00 0.00 0.00; Ga -0.83 1.27 0.26; Ga 2.15 -0.11 0.01; O 1.22 -1.96 0.43; O 1.62 0.75 1.57; O -1.23 -1.39 -1.50; O 1.72 -0.36 -1.87; O 0.13 2.44 -0.90; O -2.31 1.12 -0.87; O -1.66 -1.44 1.61; Ga 0.48 -1.86 -1.96; Ga 0.08 -2.10 1.88; O -1.72 1.42 1.87; Ga 0.77 1.51 -2.37; Ga -2.34 -1.87 -0.09; Ga -1.99 0.27 -2.51; O -0.44 0.69 -3.37; O 3.11 1.51 -0.41", "H's_wavenumbers_cm⁻¹": [2037, 899, 695], "highest_filled_Kohn–Sham_level_with_over_8%_on_H,_where_near_or_over_the_valence_edge_eV": {"r²SCAN": -2.02, "HSE06": -3.06, "DD-PBE0": -4.31, "HISS": -4.01, "HSE06, relaxed": -3.1}, "formation_energy_eV": {"r²SCAN": 0.95, "HSE06": 0.67, "DD-PBE0": 0.06, "HISS": 0.13, "HSE06, relaxed": 0.64}, "of_which_the_images'_correction_in_r²SCAN_eV": 0.11, "to_add_for_a_free_energy_eV": {"for its H, against 0.05 bar of H₂": {"100 °C": 0.34}}}, {"charge": "−1", "searched_as": "a hydroxyl beside two trapped electrons", "starting_structures": "83, of which 16 went to another place or bonding, 8 trapped their charge elsewhere in the film and 4 gave electrons to the conduction band", "hydrogen_is": "a hydroxyl", "hydrogen": [{"nearest_O_Å": 0.976, "next_O_Å": 1.99, "between_those_O_Å": 2.87, "nearest_O's_metals": "Ga at 1.92 Å (5 O), Ga at 1.96 Å (3 O)", "Bader_charge_e": 0.61}], "trapped_electrons": {"of_the_highest_filled_level": "Ga with 3 O has 24% (and gains 0.67 e), Ga with 3 O has 16% (and gains 0.51 e)", "closest_of_those_metals": "Ga–Ga at 2.45 Å, against 3.43 in the perfect film"}, "from_the_chosen_site_Å": 2.82, "film's_change": {"furthest_move": "O by 1.40 Å", "move_over_0.5_Å": "3 O and 1 Ga", "bonds_broken": "4 Ga–O", "bonds_made": "3 Ga–O"}, "atoms_within_3.5_Å_xyz": "H 0.00 0.00 0.00; O -0.56 0.78 0.19; O 0.17 -1.96 -0.24; Ga -2.10 0.24 1.21; O 1.76 -0.72 1.64; Ga 0.30 2.18 1.26; Ga 0.41 -1.98 1.79; O -1.30 -1.31 2.16; Ga 0.91 -1.93 -1.97; O 2.42 -0.89 -1.41; O -0.01 -0.67 -3.01; O 0.38 1.13 2.85; O 2.03 2.35 0.40; Ga 3.02 -0.93 0.33; O 1.88 1.65 -2.44", "H's_wavenumbers_cm⁻¹": [3548, 972, 727], "trapped_electrons'_Kohn–Sham_level_eV": {"r²SCAN": -1.26, "HSE06": -2.04, "DD-PBE0": -3.2, "HISS": -2.76, "HSE06, relaxed": -2.04}, "formation_energy_eV": {"r²SCAN": -0.31, "HSE06": -0.61, "DD-PBE0": -1.16, "HISS": -1.0, "HSE06, relaxed": -0.63}, "of_which_the_images'_correction_in_r²SCAN_eV": 0.11, "to_add_for_a_free_energy_eV": {"for its H, against 0.05 bar of H₂": {"100 °C": 0.44}}, "relaxed_at_+1,_in_r²SCAN_at_the_lower_cutoff": {"over_the_form_given_at_+1_eV": 0.86, "film's_furthest_atom_from_its_first_place_Å": 1.28}}], "level_(+1/−1)_from_the_conduction_edge_eV": {"r²SCAN": 0.06, "HSE06": -0.2, "DD-PBE0": -0.73, "HISS": -0.57, "HSE06, relaxed": -0.23}, "that_level_with_each_form_at_−1_eV": {"searched as H⁻ on metal": {"r²SCAN": 0.69, "HSE06": 0.44, "DD-PBE0": -0.12, "HISS": -0.01, "HSE06, relaxed": 0.41}, "searched as a hydroxyl beside two trapped electrons": {"r²SCAN": 0.06, "HSE06": -0.2, "DD-PBE0": -0.73, "HISS": -0.57, "HSE06, relaxed": -0.23}}, "stable_charge_at_the_conduction_edge,_before_any_hop": {"r²SCAN": "+1", "HSE06": "−1", "DD-PBE0": "−1", "HISS": "−1", "HSE06, relaxed": "−1"}, "those_methods_agree_on_it": false, "notes": ["At charge 0, in r²SCAN and HSE06, the highest filled level lies over the conduction edge or within 0.6 eV of it, so in a larger cell the band may take its electrons.", "In the second form at −1, the film doesn't go back once the defect is undone, but in r²SCAN stays 0.70 eV over where it began."], "note_on_the_runs": "A run of rough relaxations has up to four, with the time of all and the steps of the longest.", "run_times": ["rough r²SCAN relaxations of a search, in our DFT code, 32 runs (180 to 181 atoms): 56 to 761 s each on 8 vCPUs (AMD EPYC, Intel Xeon).", "relaxations with a learned potential, and not DFT, 2 runs (181 atoms): 7 to 8 s each on one shared H100.", "r²SCAN relaxation and single point, in our DFT code, 5 runs (180 to 181 atoms): 152 to 478 s each on 8 vCPUs (AMD EPYC).", "single points in HSE06, DD-PBE0, HISS, with the search for lower states, in our DFT code, 4 runs (180 to 181 atoms): 36 to 121 s each on one H200.", "HSE06 relaxation and single point, in our DFT code, 3 runs (180 to 181 atoms): 19 to 53 s each on one H200.", "r²SCAN force constants by finite differences, in our DFT code, 3 runs (181 atoms): 165 to 1,881 s each on 8 vCPUs (AMD EPYC, Intel Xeon).", "HSE06 relaxation and single point, in our DFT code, 2 runs (181 atoms): 21 to 34 s each on one H100.", "the molecule H₂ in each method, in our DFT code (2 atoms): 47 s on one H200.", "rough r²SCAN relaxations of a search, in our DFT code, 23 runs (180 to 181 atoms): 192 to 3,176 s each on 4 vCPUs (AMD EPYC, Intel Xeon).", "single points in HSE06, DD-PBE0, HISS, with the search for lower states, in our DFT code (181 atoms): 43 s on one H100.", "r²SCAN relaxation and single point, in our DFT code (180 atoms): 20 s on one H200.", "single points in r²SCAN, HSE06, DD-PBE0, HISS, with the search for lower states, in our DFT code (180 atoms): 137 s on one H200.", "single points in HSE06, with the search for lower states, in our DFT code (180 atoms): 42 s on one H200."]}